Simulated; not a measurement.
{"formula": "Rb2CoPdCl6", "space_group": "R-3m", "property": "electric field gradients and quadrupole couplings", "method": {"name": "r²SCAN+U (U = 2.3 eV on Co)", "program": "dft", "known_error": "In our tests on 74 crystals, none a known magnet or with a U, 83 quadrupole couplings lay typically 10% from the measured ones, but small ones can be far off, and in four salts with nearly degenerate d orbitals Fe's Mössbauer splittings were mostly 1.6 to 3 times too large."}, "notes": ["The gradients are for atoms at rest. Vzz is the tensor's principal value of largest size. A coupling is the size of eQVzz/h, for the isotope's tabulated quadrupole moment Q (Stone, IAEA, INDC(NDS)-0833, 2021).", "The gradients are those of the magnetic state, whose order, uneven filling of the orbitals or slight distortion can give a site a gradient or an asymmetry that the structure's symmetry forbids. Where it makes a site's atoms differ, the largest is given. An NQR line leaves out the hyperfine field of that order, which would split it.", "The remaining notes are on the crystal's structure and ground state.", "r²SCAN+U can choose the wrong magnetic order, or give one to a crystal that really has none.", "With a U, an order of the d orbitals can distort a crystal far more than it really does."], "caution": "The crystal's structure or ground state is in some doubt; see the notes after the results.", "values": {"sites": {"Rb": {"Vzz_1e21_V_per_m2": 0.022, "asymmetry": 0.0, "isotope": "87Rb", "quadrupole_coupling_size_MHz": 0.07, "highest_NQR_line_MHz": 0.035}, "Co": {"Vzz_1e21_V_per_m2": 8.34, "asymmetry": 0.0, "isotope": "59Co", "quadrupole_coupling_size_MHz": 84.7, "highest_NQR_line_MHz": 18.2}, "Pd": {"Vzz_1e21_V_per_m2": null}, "Cl": {"Vzz_1e21_V_per_m2": 17.6, "asymmetry": 0.04, "Vzz_axis": "along its bonds to Co and Pd", "isotope": "35Cl", "quadrupole_coupling_size_MHz": 34.8, "highest_NQR_line_MHz": 17.4}}}, "structure": {"cell": {"a": 7.03, "c": 17.151}, "sites": [["Rb", "6c", 0, 0, 0.2498], ["Co", "3a", 0, 0, 0], ["Pd", "3b", 0, 0, 0.5], ["Cl", "18h", 0.1644, 0.8356, 0.0815]], "relaxed_in": "r²SCAN+U (U = 2.3 eV on Co)", "starting_structure": "a calculated one from the Open Quantum Materials Database"}, "ground_state": {"method": "r²SCAN+U", "program": "dft", "energy_above_hull_meV_per_atom": 46, "magnetic_order": "ferrimagnetic"}, "notes_on_the_results": {"notes": ["In 10²¹ V/m², Vzz comes out as −0.05 (asymmetry 0.00) at Pd. That isn't given as a value, since it's what is left of large parts that cancel, on which our codes have disagreed.", "Among the atoms of Cl, Vzz lies along 3 different directions.", "By Löwdin's projections, Cl's p orbital along the axis of Vzz holds 1.70 electrons, and the two across it 1.96 each on average. These counts move charge from anions to cations, so they compare only between sites with like neighbours, and to about 0.03 electron. In our tests such counts followed large changes of a gradient, but not always those of about 10%.", "The remaining notes are on the crystal's structure and ground state.", "The crystal's structure is within 0.1 Å of space group Fm-3m.", "The crystal's relaxation began in space group Fm-3m with 10 atoms in the primitive cell, and didn't keep that symmetry.", "The electrons with a U may settle in several states, and this is the lowest that a search found in this cell.", "The crystal has moments on Pd, which has no U, and in our tests on such compounds the gap in r²SCAN+U was typically a third of HSE06's."]}, "run_times": {"this_property": ["r²SCAN+U single point with electric field gradients (10 atoms, 196 k-points, spin-polarised): 65 s on 4 vCPUs (Intel Xeon).", "r²SCAN+U single point (10 atoms, 196 k-points, spin-polarised): 72 s on 4 vCPUs (Intel Xeon).", "Together these used 9.1 vCPU-minutes."]}}